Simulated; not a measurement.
{"formula": "Zr2FeP2", "space_group": "C2/m", "property": "plasma frequency and Fermi velocity", "method": {"name": "r²SCAN", "program": "The DFT code and BoltzTraP2 26.3.1", "known_error": "In our tests on 28 metals, its plasma frequencies missed the measured ones by 13% in the median and were mostly too high, most of all in the magnets Fe and FeSn, at 1.7 and 2.6 times the measured."}, "notes": ["BoltzTraP2 interpolated the bands from 3852 irreducible k-points. The sums over the Fermi surface are at 300 K, without spin–orbit coupling. The plasma frequency is Drude's, unscreened. All electrons are taken to have one mean free path λ, which isn't calculated. Correlations that make electrons heavier are left out.", "These are the figures of the magnetic order that is given, and can change much with that order.", "The remaining notes are on the crystal's structure and ground state.", "r²SCAN puts the magnetic metals Cr, Fe and Co too low in energy beside many of their compounds, so one that has been made can seem unstable, most of all where that element is among its competing phases.", "r²SCAN can give a metal moments that are too large, or that the real one lacks, and can choose the wrong order."], "caution": "Some of these results are doubtful; see the notes after them.", "structure": {"cell": {"a": 6.683, "b": 3.889, "c": 12.445, "beta": 90.12}, "sites": [["Zr", "4i", 0.3321, 0, 0.3857], ["Zr", "4i", 0.3344, 0, 0.115], ["Fe", "4i", 0.0043, 0, 0.2277], ["P", "2a", 0, 0, 0], ["P", "2c", 0, 0, 0.5], ["P", "4i", 0.3325, 0, 0.7476]], "relaxed_in": "r²SCAN", "starting_structure": "a guess, made by putting other elements into another crystal's structure, and relaxing or resizing it with learned potentials"}, "values": {"plasma_frequency_eV": 1.41, "rms_fermi_velocity_1e5_m_per_s": 2.52, "resistivity_times_mean_free_path_1e-16_ohm_m2": 66.1, "lowest_plasma_frequency_eV": 1.26, "highest_plasma_frequency_eV": 1.58, "resistivity_times_mean_free_path_along_best_axis_1e-16_ohm_m2": 53.3, "resistivity_times_mean_free_path_along_worst_axis_1e-16_ohm_m2": 78.5}, "ground_state": {"method": "r²SCAN", "program": "dft", "energy_above_hull_meV_per_atom": 79, "magnetic_order": "antiferromagnetic"}, "notes_on_the_results": {"notes": ["The plasma frequency is 1.58 eV along [10−1], 1.38 along b and 1.26 at 29° from the normal to the bc plane, with a root mean square of 1.41. On their own k-mesh, these sums have 0.19 states per eV and atom at the Fermi level.", "The resistivity times λ is 53.3 × 10⁻¹⁶ Ω m² at 3° from [10−1], 72.1 along b and 78.5 at 30° from [101], with a harmonic mean of 66.1.", "In this method it has few carriers, whose number rests on a slight overlap of the bands, so these figures are only rough.", "The remaining notes are on the crystal's structure and ground state.", "The crystal's relaxation began in space group P6_3/mmc with 10 atoms in the primitive cell, and didn't keep that symmetry.", "Against the structure on which the magnetic orders were first compared, the lowest one's relaxation shifts atoms by up to 0.28 Å."]}, "run_times": {"this_property": ["r²SCAN single point with band energies, 18 runs (20 atoms, 392 k-points, spin-polarised): from 42 s (bands at 69 k-points) to 2.3 min (bands at 482 k-points) on 16 vCPUs, summing to 32 min.", "BoltzTraP2, band interpolation and Boltzmann transport, 4 runs (20 atoms, 14 bands): from 4 s (69 irreducible k-points) to 11 s (1,332 irreducible k-points) on 4 vCPUs (AMD EPYC), summing to 25 s.", "BoltzTraP2, band interpolation and Boltzmann transport (20 atoms, 14 bands, 3,852 irreducible k-points): 46 s on 32 vCPUs (AMD EPYC).", "Together these used 9.1 vCPU-hours."]}}